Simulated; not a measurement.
{"formula": "Y4MgAu", "space_group": "F-43m", "property": "orbital make-up of the electronic states", "method": {"name": "r²SCAN, with Löwdin's projections of the states", "program": "our DFT code", "known_error": "In our tests on 61 crystals, our DFT code and VASP agreed within 0.05 eV on a centre and 1 point on a share nine times in ten, but another choice of orbitals often changes a share by 10 to 60% of itself, and typically moves a centre by 0.1 eV, or by 0.3 for an early metal's d and 0.7 for a metal's p."}, "notes": ["Our DFT code projects the states on free atoms' orbitals, made orthogonal by Löwdin's method, and our own script averages over energy, so counts and shares are approximate.", "A shell's centre is the mean energy of the middle 80% of its filled states, over all its element's atoms, and its marks are the means around their 10% and 90% points. Its count includes its share of the bonds, so a formally empty shell has one too.", "Energies are from the Fermi level, and states are counted down to −12 eV, or −17 for Y 4d. A shell may have gaps between its marks, so its centre is a mean and needn't be a level. Weight in a distant band can pull a mark far out, and the centre too.", "Densities of states are of both spins, and are converged to about 5%, except beside narrow peaks and in dips. Those at the Fermi level are averaged over about 0.1 eV, so beside a steep edge they take in its tail.", "The rest of the states lies in shells that aren't named, such as most elements' outer s, or in no orbital, as between the atoms. Most metals' empty p shells aren't projected on, so their neighbours' counts and shares take in part of that weight.", "The d shell of Y is wide enough to take in part of the neighbours' states, so its weight in the filled states and at the Fermi level can be too high.", "These states are calculated without spin–orbit coupling, which would split Au 5d."], "caution": "The crystal's structure or ground state is in some doubt; see the notes after the results.", "values": {"filled_shells": {"Y 4d": {"electrons_per_atom": 2.1, "centre_eV": -1.13, "lower_mark_eV": -4.2, "upper_mark_eV": -0.2}, "Au 5d": {"electrons_per_atom": 9.5, "centre_eV": -5.3, "lower_mark_eV": -5.6, "upper_mark_eV": -5.0}}, "states_at_the_fermi_level_per_eV_per_atom": 1.07, "mean_states_per_eV_per_atom_in_ranges_from_the_fermi_level": {"−1.5 to 0 eV": 0.84, "−0.3 to 0 eV": 1.25, "0 to 0.3 eV": 0.63, "0 to 1.5 eV": 1.03}, "shares_at_the_fermi_level_percent": {"Y 4d": 70, "Au 5d": 1, "the rest": 29}, "states_at_the_fermi_level_per_eV_per_atom_of_its_element": {"Y 4d": 1.13, "Au 5d": 0.06}}, "structure": {"cell": {"a": 14.021}, "sites": [["Y", "16e", 0.1026, 0.1026, 0.1026], ["Y", "24f", 0.3157, 0, 0], ["Y", "24g", 0.5611, 0.25, 0.25], ["Mg", "16e", 0.3294, 0.3294, 0.3294], ["Au", "16e", 0.894, 0.894, 0.894]], "relaxed_in": "r²SCAN", "starting_structure": "a calculated one from the Alexandria database"}, "ground_state": {"method": "r²SCAN", "program": "our DFT code", "energy_above_hull_meV_per_atom": 11, "magnetic_order": "ferromagnetic", "kind_of_order_is_decided_in_this_method": false}, "notes_on_the_results": {"notes": ["Within 1.5 eV of the Fermi level the density of states, per eV and atom and averaged over about 0.1 eV, is highest (1.53) at +0.70 eV. Within 1.5 eV of the Fermi level it is lowest (0.38) at −1.45 eV.", "The remaining notes are on the crystal's structure and ground state.", "The magnetic order is undecided, since the lowest states are too close to rank with confidence. DFT often gives a metal weak moments that the real one lacks, so this one's may not be real."]}, "run_times": {"this_property": ["Our DFT code, r²SCAN single point with density of states (24 atoms, 5×5×5 k-mesh, 8×8×8 k-mesh for the density of states, spin-polarised): 5.4 min on 16 vCPUs (Intel Xeon)."]}}